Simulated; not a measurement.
{"material": "amorphous Zr₀.₆Al₀.₄O₁.₁N₀.₄₇ on GaN", "family": "amorphous insulators on GaN and silicon carbide", "design": {"channel": "GaN", "host": "Zr", "guest": "Al", "share": 0.4, "nitrogen": 0.3}, "what": "one periodic stack of amorphous Zr₀.₆Al₀.₄O₁.₁N₀.₄₇ and GaN(0001), with two interfaces", "formula": "Al18Ga120Zr27H18N144O54", "method": "Quenched from the melt with the learned potential PET-MAD, and partly relaxed in r²SCAN with the channel's inner planes held. The barriers use this stack's line-up, HSE06 edges for the channel, and dielectric-dependent PBE0 edges for the vibrating glass. The channel is two mirrored halves, whose backs are capped with hydrogen and face each other across a gap.", "check_against_measurements": {"summary": "Barriers for holes were compared with 18 photoemission values from three groups, mostly of simple oxides on GaN. A change of insulator within one group's values was 0.63 eV off, against 1.03 eV for predicting no change, but among the metal oxides alone it was hardly better than predicting no change. Barriers for electrons failed the same check (1.6 eV off, no better than no change), and oxynitrides, the interface's own dipole and the other properties are unchecked.", "properties": {"barrier for holes": {"bar": "missed, with an error in a change of 0.63 eV, where 0.5 was allowed and predicting no change gives 1.03", "least_change_taken_as_resolved": "0.65 eV"}}, "failed": {"barrier for electrons": "an error in a change of 1.63 eV, against a bar of 0.50 and 1.60 for predicting no change"}}, "known_limit": "Against 12 measured cases on GaN and SiC, ten of this method's conduction edges were within about 0.8 eV, as often high as low. MgO's was about 3 eV too low, and that of an oxide of Al and Ti 1.5 eV too high. So a change in the barrier for electrons between insulators was no better than predicting none.", "caveats": ["By our own rule, a cell is partly crystallised if its cations' strongest Bragg peak is over half a perfect crystal's. Glassy ones have 0.15 to 0.4 of it, and some lie between.", "The hybrid's gaps of these glasses can miss those of real films by about 2 eV either way. Silica's is 9.9 eV against a measured 8.9 (Afanas'ev and Stesmans, 2000), and MgO's barriers on GaN are 2.3 eV for holes and 0.1 for electrons, against a measured 1.2 and 2.8 (Supardan and colleagues, 2019)."], "against_photoemission": "This very pair wasn't compared. In the check's ZrO₂ on GaN, the insulator's conduction edge over the channel's valence edge is 0.32 eV below one group's measured value, and the barrier for holes is 0.75 eV above one group's measured value. Nitrogen moves the valence edge, and this design may miss by another amount.", "quench_ps": 13.8, "partly_crystallised": false, "strongest_bragg_peak_of_the_cations": 0.237, "barriers_ev": {"electrons": 1.029, "holes": -0.116}, "r2scan_gap_at_one_k_point_ev": 1.838, "largest_force_left_ev_angstrom": 0.377, "structure_from_learned_potential": {"lattice_angstrom": [[9.567, 5.524, 0.0], [-9.567, 5.524, 0.0], [0.0, 0.0, 46.221]], "sites_fractional": [["Ga", 0.9998, 0.5043, 0.6065], ["Ga", 0.1698, 0.8342, 0.6096], ["Ga", 0.0002, 0.0049, 0.6073], ["Ga", 0.167, 0.3361, 0.6083], ["Ga", 0.333, 0.6682, 0.6096], ["Ga", 0.3317, 0.1688, 0.6055], ["Ga", 0.5012, 0.5052, 0.6038], ["Ga", 0.6642, 0.8353, 0.6071], ["Ga", 0.5014, 0.0008, 0.6063], ["Ga", 0.6656, 0.3397, 0.6036], ["Ga", 0.8344, 0.6703, 0.6044], ["Ga", 0.8338, 0.1691, 0.6073], ["N", 0.1692, 0.6695, 0.5935], ["N", 0.3346, 0.002, 0.5938], ["N", 0.166, 0.171, 0.593], ["N", 0.332, 0.502, 0.5938], ["N", 0.497, 0.8332, 0.5932], ["N", 0.4977, 0.3365, 0.5919], ["N", 0.6671, 0.6707, 0.5919], ["N", 0.8325, 0.0024, 0.5937], ["N", 0.6679, 0.171, 0.5931], ["N", 0.8323, 0.5028, 0.5916], ["N", 0.0044, 0.839, 0.5939], ["N", 0.0006, 0.3355, 0.5943], ["Ga", 0.1678, 0.6677, 0.5514], ["Ga", 0.3331, 0.9994, 0.5511], ["Ga", 0.1663, 0.1675, 0.5508], ["Ga", 0.3322, 0.5005, 0.551], ["Ga", 0.499, 0.8325, 0.551], ["Ga", 0.4993, 0.3334, 0.5498], ["Ga", 0.667, 0.6677, 0.55], ["Ga", 0.8333, 0.0001, 0.5511], ["Ga", 0.6669, 0.1665, 0.5506], ["Ga", 0.8338, 0.5006, 0.5498], ["Ga", 0.0019, 0.8349, 0.5512], ["Ga", 0.0003, 0.3336, 0.5513], ["N", 0.0, 0.5, 0.537], ["N", 0.1667, 0.8333, 0.537], ["N", 0.0, 0.0, 0.537], ["N", 0.1667, 0.3333, 0.537], ["N", 0.3333, 0.6667, 0.537], ["N", 0.3333, 0.1667, 0.537], ["N", 0.5, 0.5, 0.537], ["N", 0.6667, 0.8333, 0.537], ["N", 0.5, 0.0, 0.537], ["N", 0.6667, 0.3333, 0.537], ["N", 0.8333, 0.6667, 0.537], ["N", 0.8333, 0.1667, 0.537], ["Ga", 0.0, 0.5, 0.4947], ["Ga", 0.1667, 0.8333, 0.4947], ["Ga", 0.0, 0.0, 0.4947], ["Ga", 0.1667, 0.3333, 0.4947], ["Ga", 0.3333, 0.6667, 0.4947], ["Ga", 0.3333, 0.1667, 0.4947], ["Ga", 0.5, 0.5, 0.4947], ["Ga", 0.6667, 0.8333, 0.4947], ["Ga", 0.5, 0.0, 0.4947], ["Ga", 0.6667, 0.3333, 0.4947], ["Ga", 0.8333, 0.6667, 0.4947], ["Ga", 0.8333, 0.1667, 0.4947], ["N", 0.1667, 0.6667, 0.4808], ["N", 0.3333, 1.0, 0.4808], ["N", 0.1667, 0.1667, 0.4808], ["N", 0.3333, 0.5, 0.4808], ["N", 0.5, 0.8333, 0.4808], ["N", 0.5, 0.3333, 0.4808], ["N", 0.6667, 0.6667, 0.4808], ["N", 0.8333, 1.0, 0.4808], ["N", 0.6667, 0.1667, 0.4808], ["N", 0.8333, 0.5, 0.4808], ["N", 0.0, 0.8333, 0.4808], ["N", 1.0, 0.3333, 0.4808], ["Ga", 0.1667, 0.6667, 0.4385], ["Ga", 0.3333, 1.0, 0.4385], ["Ga", 0.1667, 0.1667, 0.4385], ["Ga", 0.3333, 0.5, 0.4385], ["Ga", 0.5, 0.8333, 0.4385], ["Ga", 0.5, 0.3333, 0.4385], ["Ga", 0.6667, 0.6667, 0.4385], ["Ga", 0.8333, 1.0, 0.4385], ["Ga", 0.6667, 0.1667, 0.4385], ["Ga", 0.8333, 0.5, 0.4385], ["Ga", 0.0, 0.8333, 0.4385], ["Ga", 1.0, 0.3333, 0.4385], ["N", 0.0, 0.5, 0.4246], ["N", 0.1667, 0.8333, 0.4246], ["N", 0.0, 0.0, 0.4246], ["N", 0.1667, 0.3333, 0.4246], ["N", 0.3333, 0.6667, 0.4246], ["N", 0.3333, 0.1667, 0.4246], ["N", 0.5, 0.5, 0.4246], ["N", 0.6667, 0.8333, 0.4246], ["N", 0.5, 0.0, 0.4246], ["N", 0.6667, 0.3333, 0.4246], ["N", 0.8333, 0.6667, 0.4246], ["N", 0.8333, 0.1667, 0.4246], ["Ga", 0.0, 0.5, 0.3823], ["Ga", 0.1667, 0.8333, 0.3823], ["Ga", 0.0, 0.0, 0.3823], ["Ga", 0.1667, 0.3333, 0.3823], ["Ga", 0.3333, 0.6667, 0.3823], ["Ga", 0.3333, 0.1667, 0.3823], ["Ga", 0.5, 0.5, 0.3823], ["Ga", 0.6667, 0.8333, 0.3823], ["Ga", 0.5, 0.0, 0.3823], ["Ga", 0.6667, 0.3333, 0.3823], ["Ga", 0.8333, 0.6667, 0.3823], ["Ga", 0.8333, 0.1667, 0.3823], ["N", 0.1667, 0.6667, 0.3684], ["N", 0.3333, 1.0, 0.3684], ["N", 0.1667, 0.1667, 0.3684], ["N", 0.3333, 0.5, 0.3684], ["N", 0.5, 0.8333, 0.3684], ["N", 0.5, 0.3333, 0.3684], ["N", 0.6667, 0.6667, 0.3684], ["N", 0.8333, 1.0, 0.3684], ["N", 0.6667, 0.1667, 0.3684], ["N", 0.8333, 0.5, 0.3684], ["N", 0.0, 0.8333, 0.3684], ["N", 1.0, 0.3333, 0.3684], ["H", 0.3333, 1.0, 0.3464], ["H", 0.1667, 0.1667, 0.3464], ["H", 0.3333, 0.5, 0.3464], ["H", 0.5, 0.8333, 0.3464], ["H", 0.6667, 0.6667, 0.3464], ["H", 0.6667, 0.1667, 0.3464], ["H", 0.8333, 0.5, 0.3464], ["H", 0.0, 0.8333, 0.3464], ["H", 1.0, 0.3333, 0.3464], ["Ga", 0.0025, 0.5001, 0.9975], ["Ga", 0.1675, 0.8303, 0.9983], ["Ga", 0.9988, 0.9948, 0.0016], ["Ga", 0.1679, 0.3353, 0.0023], ["Ga", 0.3415, 0.6747, 0.9981], ["Ga", 0.3301, 0.1618, 0.0016], ["Ga", 0.4985, 0.5011, 0.0001], ["Ga", 0.6712, 0.8364, 0.9982], ["Ga", 0.5038, 0.0002, 0.9991], ["Ga", 0.6613, 0.3314, 0.0001], ["Ga", 0.8333, 0.6618, 0.0034], ["Ga", 0.8364, 0.17, 0.0015], ["N", 0.1689, 0.6649, 0.0128], ["N", 0.3345, 0.9971, 0.0132], ["N", 0.1642, 0.1642, 0.0139], ["N", 0.3358, 0.5043, 0.0141], ["N", 0.5063, 0.8363, 0.0139], ["N", 0.4967, 0.3328, 0.0137], ["N", 0.6657, 0.6657, 0.0135], ["N", 0.836, 0.0017, 0.0144], ["N", 0.6673, 0.1692, 0.0133], ["N", 0.8324, 0.4939, 0.0137], ["N", 0.0019, 0.8302, 0.0144], ["N", 0.0018, 0.3368, 0.0145], ["Ga", 0.1671, 0.6661, 0.0553], ["Ga", 0.3335, 0.9986, 0.0558], ["Ga", 0.1662, 0.1663, 0.0566], ["Ga", 0.3342, 0.5017, 0.0562], ["Ga", 0.5008, 0.8334, 0.0558], ["Ga", 0.5, 0.3338, 0.0563], ["Ga", 0.6658, 0.6671, 0.0562], ["Ga", 0.8331, 0.9997, 0.0564], ["Ga", 0.6664, 0.1667, 0.056], ["Ga", 0.8338, 0.4984, 0.0563], ["Ga", 0.0013, 0.8332, 0.0567], ["Ga", 0.0001, 0.3345, 0.0564], ["N", 0.0, 0.5, 0.07], ["N", 0.1667, 0.8333, 0.07], ["N", 0.0, 0.0, 0.07], ["N", 0.1667, 0.3333, 0.07], ["N", 0.3333, 0.6667, 0.07], ["N", 0.3333, 0.1667, 0.07], ["N", 0.5, 0.5, 0.07], ["N", 0.6667, 0.8333, 0.07], ["N", 0.5, 0.0, 0.07], ["N", 0.6667, 0.3333, 0.07], ["N", 0.8333, 0.6667, 0.07], ["N", 0.8333, 0.1667, 0.07], ["Ga", 0.0, 0.5, 0.1124], ["Ga", 0.1667, 0.8333, 0.1124], ["Ga", 0.0, 0.0, 0.1124], ["Ga", 0.1667, 0.3333, 0.1124], ["Ga", 0.3333, 0.6667, 0.1124], ["Ga", 0.3333, 0.1667, 0.1124], ["Ga", 0.5, 0.5, 0.1124], ["Ga", 0.6667, 0.8333, 0.1124], ["Ga", 0.5, 0.0, 0.1124], ["Ga", 0.6667, 0.3333, 0.1124], ["Ga", 0.8333, 0.6667, 0.1124], ["Ga", 0.8333, 0.1667, 0.1124], ["N", 0.1667, 0.6667, 0.1262], ["N", 0.3333, 1.0, 0.1262], ["N", 0.1667, 0.1667, 0.1262], ["N", 0.3333, 0.5, 0.1262], ["N", 0.5, 0.8333, 0.1262], ["N", 0.5, 0.3333, 0.1262], ["N", 0.6667, 0.6667, 0.1262], ["N", 0.8333, 1.0, 0.1262], ["N", 0.6667, 0.1667, 0.1262], ["N", 0.8333, 0.5, 0.1262], ["N", 0.0, 0.8333, 0.1262], ["N", 1.0, 0.3333, 0.1262], ["Ga", 0.1667, 0.6667, 0.1686], ["Ga", 0.3333, 1.0, 0.1686], ["Ga", 0.1667, 0.1667, 0.1686], ["Ga", 0.3333, 0.5, 0.1686], ["Ga", 0.5, 0.8333, 0.1686], ["Ga", 0.5, 0.3333, 0.1686], ["Ga", 0.6667, 0.6667, 0.1686], ["Ga", 0.8333, 1.0, 0.1686], ["Ga", 0.6667, 0.1667, 0.1686], ["Ga", 0.8333, 0.5, 0.1686], ["Ga", 0.0, 0.8333, 0.1686], ["Ga", 1.0, 0.3333, 0.1686], ["N", 0.0, 0.5, 0.1824], ["N", 0.1667, 0.8333, 0.1824], ["N", 0.0, 0.0, 0.1824], ["N", 0.1667, 0.3333, 0.1824], ["N", 0.3333, 0.6667, 0.1824], ["N", 0.3333, 0.1667, 0.1824], ["N", 0.5, 0.5, 0.1824], ["N", 0.6667, 0.8333, 0.1824], ["N", 0.5, 0.0, 0.1824], ["N", 0.6667, 0.3333, 0.1824], ["N", 0.8333, 0.6667, 0.1824], ["N", 0.8333, 0.1667, 0.1824], ["Ga", 0.0, 0.5, 0.2248], ["Ga", 0.1667, 0.8333, 0.2248], ["Ga", 0.0, 0.0, 0.2248], ["Ga", 0.1667, 0.3333, 0.2248], ["Ga", 0.3333, 0.6667, 0.2248], ["Ga", 0.3333, 0.1667, 0.2248], ["Ga", 0.5, 0.5, 0.2248], ["Ga", 0.6667, 0.8333, 0.2248], ["Ga", 0.5, 0.0, 0.2248], ["Ga", 0.6667, 0.3333, 0.2248], ["Ga", 0.8333, 0.6667, 0.2248], ["Ga", 0.8333, 0.1667, 0.2248], ["N", 0.1667, 0.6667, 0.2386], ["N", 0.3333, 1.0, 0.2386], ["N", 0.1667, 0.1667, 0.2386], ["N", 0.3333, 0.5, 0.2386], ["N", 0.5, 0.8333, 0.2386], ["N", 0.5, 0.3333, 0.2386], ["N", 0.6667, 0.6667, 0.2386], ["N", 0.8333, 1.0, 0.2386], ["N", 0.6667, 0.1667, 0.2386], ["N", 0.8333, 0.5, 0.2386], ["N", 0.0, 0.8333, 0.2386], ["N", 1.0, 0.3333, 0.2386], ["H", 0.3333, 1.0, 0.2607], ["H", 0.1667, 0.1667, 0.2607], ["H", 0.3333, 0.5, 0.2607], ["H", 0.5, 0.8333, 0.2607], ["H", 0.6667, 0.6667, 0.2607], ["H", 0.6667, 0.1667, 0.2607], ["H", 0.8333, 0.5, 0.2607], ["H", 0.0, 0.8333, 0.2607], ["H", 1.0, 0.3333, 0.2607], ["N", 0.1757, 0.8363, 0.6509], ["Zr", 0.7327, 0.0209, 0.7648], ["N", 0.1544, 0.2666, 0.8647], ["O", 0.8394, 0.7808, 0.9104], ["O", 0.9965, 0.3505, 0.698], ["O", 0.2942, 0.3005, 0.763], ["N", 0.1061, 0.6805, 0.8923], ["O", 0.8116, 0.5035, 0.6948], ["O", 0.6508, 0.177, 0.695], ["O", 0.9758, 0.5251, 0.6444], ["N", 0.1529, 0.1626, 0.6998], ["O", 0.0234, 0.2766, 0.7936], ["O", 0.3538, 0.5923, 0.7769], ["Al", 0.4691, 0.3227, 0.9457], ["Zr", 0.5542, 0.1067, 0.8374], ["Zr", 0.1569, 0.0852, 0.9302], ["O", 0.6039, 0.7536, 0.827], ["Zr", 0.8451, 0.8458, 0.721], ["Zr", 0.3455, 0.2734, 0.8689], ["O", 0.0109, 0.4909, 0.7437], ["O", 0.5612, 0.7076, 0.8871], ["Zr", 0.5337, 0.8729, 0.9325], ["O", 0.3673, 0.2796, 0.9125], ["O", 0.5437, 0.0206, 0.6465], ["Zr", 0.1698, 0.0121, 0.6724], ["Zr", 0.7166, 0.7317, 0.7873], ["Al", 0.4888, 0.3313, 0.6606], ["O", 0.642, 0.3579, 0.9583], ["O", 0.5146, 0.5041, 0.6464], ["N", 0.7114, 0.8555, 0.9578], ["O", 0.4197, 0.8617, 0.696], ["Al", 0.7319, 0.838, 0.8924], ["Al", 0.8123, 0.397, 0.8807], ["Zr", 0.3341, 0.2223, 0.7251], ["N", 0.3129, 0.5922, 0.8437], ["Al", 0.276, 0.7652, 0.6712], ["O", 0.0858, 0.6337, 0.8047], ["N", 0.4772, 0.3758, 0.698], ["Zr", 0.97, 0.4213, 0.7855], ["O", 0.1735, 0.3484, 0.65], ["Al", 0.7372, 0.9301, 0.8338], ["N", 0.7889, 0.3946, 0.8006], ["Zr", 0.1592, 0.4614, 0.8727], ["O", 0.835, 0.6733, 0.8127], ["Al", 0.835, 0.796, 0.9482], ["O", 0.1672, 0.8179, 0.9588], ["O", 0.5341, 0.002, 0.9601], ["Zr", 0.947, 0.707, 0.8829], ["Al", 0.8372, 0.0353, 0.9411], ["O", 0.1466, 0.9585, 0.9007], ["Zr", 0.0305, 0.0874, 0.7855], ["O", 0.3745, 0.1044, 0.8656], ["Zr", 0.0063, 0.1786, 0.6777], ["Zr", 0.2996, 0.7091, 0.8093], ["O", 0.2971, 0.5553, 0.7127], ["Zr", 0.8199, 0.3469, 0.7179], ["O", 0.6582, 0.2948, 0.8604], ["O", 0.3288, 0.1688, 0.9613], ["O", 0.026, 0.0456, 0.647], ["N", 0.3395, 0.8276, 0.7693], ["Al", 0.4696, 0.0398, 0.7166], ["O", 0.1331, 0.6579, 0.6952], ["O", 0.8191, 0.6713, 0.6445], ["O", 0.8274, 0.6473, 0.9626], ["Zr", 0.1942, 0.6932, 0.9325], ["Al", 0.1211, 0.5157, 0.7143], ["N", 0.7274, 0.9904, 0.9082], ["Al", 0.3287, 0.5078, 0.9457], ["O", 0.338, 0.1884, 0.6456], ["O", 0.6175, 0.0706, 0.7933], ["N", 0.6532, 0.8169, 0.6476], ["O", 0.8219, 0.008, 0.6947], ["O", 0.865, 0.1806, 0.9618], ["Al", 0.4903, 0.6273, 0.8537], ["N", 0.3673, 0.6843, 0.9567], ["O", 0.8464, 0.7433, 0.7551], ["Zr", 0.6207, 0.2481, 0.774], ["O", 0.6803, 0.3977, 0.7396], ["Al", 0.677, 0.6757, 0.6607], ["N", 0.1193, 0.95, 0.7919], ["N", 0.3346, 0.6569, 0.6511], ["N", 0.3632, 0.9028, 0.8305], ["O", 0.9975, 0.8476, 0.6943], ["Zr", 0.0208, 0.3429, 0.9343], ["Al", 0.6709, 0.1939, 0.6569], ["Zr", 0.9723, 0.6605, 0.6705], ["O", 0.8426, 0.924, 0.8622], ["O", 0.0718, 0.8202, 0.8486], ["N", 0.6338, 0.8056, 0.755], ["O", 0.3406, 0.062, 0.697], ["Al", 0.0236, 0.7698, 0.8117], ["O", 0.1801, 0.3575, 0.9624], ["Al", 0.6585, 0.5009, 0.7117], ["O", 0.4966, 0.4617, 0.8527], ["Zr", 0.3264, 0.9984, 0.7872], ["O", 0.6325, 0.3204, 0.6448], ["N", 0.4288, 0.1209, 0.7493], ["Zr", 0.2621, 0.8899, 0.8725], ["Zr", 0.9193, 0.1357, 0.8789], ["O", 0.4659, 0.4746, 0.9581], ["O", 0.8046, 0.4998, 0.9093], ["N", 0.2164, 0.4932, 0.9144], ["Zr", 0.6828, 0.453, 0.8267], ["O", 0.5801, 0.9824, 0.7333], ["N", 0.4964, 0.2168, 0.8097], ["Zr", 0.6302, 0.9339, 0.6762], ["O", 0.5635, 0.5157, 0.7917], ["O", 0.7238, 0.0722, 0.8473], ["Al", 0.8171, 0.4943, 0.9465], ["O", 0.8514, 0.5402, 0.8562], ["Zr", 0.4354, 0.7608, 0.7428], ["Al", 0.393, 0.4591, 0.7802], ["O", 0.7982, 0.2381, 0.7541], ["N", 0.9822, 0.4927, 0.9555], ["O", 0.9931, 0.9582, 0.9604], ["N", 0.0086, 0.1409, 0.9192], ["N", 0.831, 0.9612, 0.7996], ["O", 0.9306, 0.0473, 0.7482], ["N", 0.6822, 0.6741, 0.7], ["Zr", 0.3375, 0.5019, 0.6721], ["O", 0.3703, 0.8557, 0.907], ["O", 0.8177, 0.1743, 0.6484], ["N", 0.9368, 0.333, 0.888]]}, "structure_after_r2scan": {"lattice_angstrom": [[9.567, 5.524, 0.0], [-9.567, 5.524, 0.0], [0.0, 0.0, 46.221]], "sites_fractional": [["Ga", 0.9991, 0.5033, 0.6068], ["Ga", 0.1685, 0.8321, 0.6098], ["Ga", 0.9997, 0.0034, 0.6076], ["Ga", 0.1662, 0.334, 0.6082], ["Ga", 0.3311, 0.6661, 0.6095], ["Ga", 0.3311, 0.1673, 0.6058], ["Ga", 0.5006, 0.5038, 0.6043], ["Ga", 0.6626, 0.8339, 0.6084], ["Ga", 0.5009, 0.9996, 0.6067], ["Ga", 0.6651, 0.3384, 0.6039], ["Ga", 0.8333, 0.6692, 0.6048], ["Ga", 0.8336, 0.1683, 0.6075], ["N", 0.1678, 0.668, 0.5933], ["N", 0.3343, 0.001, 0.5939], ["N", 0.1657, 0.1693, 0.5929], ["N", 0.3316, 0.5002, 0.5937], ["N", 0.4966, 0.8323, 0.5934], ["N", 0.4973, 0.3355, 0.5921], ["N", 0.666, 0.6698, 0.5922], ["N", 0.8315, 0.0009, 0.594], ["N", 0.6676, 0.1701, 0.593], ["N", 0.8313, 0.5019, 0.5917], ["N", 0.0031, 0.8375, 0.5939], ["N", 0.0004, 0.3347, 0.5942], ["Ga", 0.1676, 0.6676, 0.5515], ["Ga", 0.3331, 0.9992, 0.5514], ["Ga", 0.1662, 0.1673, 0.5509], ["Ga", 0.3322, 0.5003, 0.5511], ["Ga", 0.4992, 0.8325, 0.5513], ["Ga", 0.4992, 0.3334, 0.55], ["Ga", 0.6668, 0.6678, 0.5504], ["Ga", 0.833, 0.9998, 0.5514], ["Ga", 0.6669, 0.1665, 0.5507], ["Ga", 0.8337, 0.5005, 0.5501], ["Ga", 0.0017, 0.8347, 0.5514], ["Ga", 0.0003, 0.3336, 0.5514], ["N", 0.0, 0.5, 0.537], ["N", 0.1667, 0.8333, 0.537], ["N", 0.0, 0.0, 0.537], ["N", 0.1667, 0.3333, 0.537], ["N", 0.3333, 0.6667, 0.537], ["N", 0.3333, 0.1667, 0.537], ["N", 0.5, 0.5, 0.537], ["N", 0.6667, 0.8333, 0.537], ["N", 0.5, 0.0, 0.537], ["N", 0.6667, 0.3333, 0.537], ["N", 0.8333, 0.6667, 0.537], ["N", 0.8333, 0.1667, 0.537], ["Ga", 0.0, 0.5, 0.4947], ["Ga", 0.1667, 0.8333, 0.4947], ["Ga", 0.0, 0.0, 0.4947], ["Ga", 0.1667, 0.3333, 0.4947], ["Ga", 0.3333, 0.6667, 0.4947], ["Ga", 0.3333, 0.1667, 0.4947], ["Ga", 0.5, 0.5, 0.4947], ["Ga", 0.6667, 0.8333, 0.4947], ["Ga", 0.5, 0.0, 0.4947], ["Ga", 0.6667, 0.3333, 0.4947], ["Ga", 0.8333, 0.6667, 0.4947], ["Ga", 0.8333, 0.1667, 0.4947], ["N", 0.1667, 0.6667, 0.4808], ["N", 0.3333, 1.0, 0.4808], ["N", 0.1667, 0.1667, 0.4808], ["N", 0.3333, 0.5, 0.4808], ["N", 0.5, 0.8333, 0.4808], ["N", 0.5, 0.3333, 0.4808], ["N", 0.6667, 0.6667, 0.4808], ["N", 0.8333, 1.0, 0.4808], ["N", 0.6667, 0.1667, 0.4808], ["N", 0.8333, 0.5, 0.4808], ["N", 0.0, 0.8333, 0.4808], ["N", 1.0, 0.3333, 0.4808], ["Ga", 0.1667, 0.6667, 0.4385], ["Ga", 0.3333, 1.0, 0.4385], ["Ga", 0.1667, 0.1667, 0.4385], ["Ga", 0.3333, 0.5, 0.4385], ["Ga", 0.5, 0.8333, 0.4385], ["Ga", 0.5, 0.3333, 0.4385], ["Ga", 0.6667, 0.6667, 0.4385], ["Ga", 0.8333, 1.0, 0.4385], ["Ga", 0.6667, 0.1667, 0.4385], ["Ga", 0.8333, 0.5, 0.4385], ["Ga", 0.0, 0.8333, 0.4385], ["Ga", 1.0, 0.3333, 0.4385], ["N", 0.0, 0.5, 0.4246], ["N", 0.1667, 0.8333, 0.4246], ["N", 0.0, 0.0, 0.4246], ["N", 0.1667, 0.3333, 0.4246], ["N", 0.3333, 0.6667, 0.4246], ["N", 0.3333, 0.1667, 0.4246], ["N", 0.5, 0.5, 0.4246], ["N", 0.6667, 0.8333, 0.4246], ["N", 0.5, 0.0, 0.4246], ["N", 0.6667, 0.3333, 0.4246], ["N", 0.8333, 0.6667, 0.4246], ["N", 0.8333, 0.1667, 0.4246], ["Ga", 0.0, 0.5, 0.3823], ["Ga", 0.1667, 0.8333, 0.3823], ["Ga", 0.0, 0.0, 0.3823], ["Ga", 0.1667, 0.3333, 0.3823], ["Ga", 0.3333, 0.6667, 0.3823], ["Ga", 0.3333, 0.1667, 0.3823], ["Ga", 0.5, 0.5, 0.3823], ["Ga", 0.6667, 0.8333, 0.3823], ["Ga", 0.5, 0.0, 0.3823], ["Ga", 0.6667, 0.3333, 0.3823], ["Ga", 0.8333, 0.6667, 0.3823], ["Ga", 0.8333, 0.1667, 0.3823], ["N", 0.1667, 0.6667, 0.3684], ["N", 0.3333, 1.0, 0.3684], ["N", 0.1667, 0.1667, 0.3684], ["N", 0.3333, 0.5, 0.3684], ["N", 0.5, 0.8333, 0.3684], ["N", 0.5, 0.3333, 0.3684], ["N", 0.6667, 0.6667, 0.3684], ["N", 0.8333, 1.0, 0.3684], ["N", 0.6667, 0.1667, 0.3684], ["N", 0.8333, 0.5, 0.3684], ["N", 0.0, 0.8333, 0.3684], ["N", 1.0, 0.3333, 0.3684], ["H", 0.3333, 1.0, 0.3464], ["H", 0.1667, 0.1667, 0.3464], ["H", 0.3333, 0.5, 0.3464], ["H", 0.5, 0.8333, 0.3464], ["H", 0.6667, 0.6667, 0.3464], ["H", 0.6667, 0.1667, 0.3464], ["H", 0.8333, 0.5, 0.3464], ["H", 0.0, 0.8333, 0.3464], ["H", 1.0, 0.3333, 0.3464], ["Ga", 0.0027, 0.4978, 0.9974], ["Ga", 0.1678, 0.829, 0.9994], ["Ga", 0.9995, 0.9954, 0.9998], ["Ga", 0.1668, 0.332, 0.0015], ["Ga", 0.3405, 0.6707, 0.9987], ["Ga", 0.3285, 0.1603, 0.0002], ["Ga", 0.4979, 0.4988, 0.0], ["Ga", 0.6714, 0.8339, 0.9982], ["Ga", 0.5028, 0.9986, 0.9998], ["Ga", 0.6632, 0.3306, 0.0007], ["Ga", 0.8336, 0.6601, 0.0032], ["Ga", 0.8361, 0.1677, 0.001], ["N", 0.1687, 0.6627, 0.0133], ["N", 0.3345, 0.9975, 0.0134], ["N", 0.1638, 0.1624, 0.0137], ["N", 0.3348, 0.5005, 0.0142], ["N", 0.506, 0.8343, 0.014], ["N", 0.4967, 0.3306, 0.0136], ["N", 0.6657, 0.6632, 0.0136], ["N", 0.8363, 0.0001, 0.0142], ["N", 0.668, 0.1676, 0.0136], ["N", 0.8338, 0.4933, 0.0141], ["N", 0.0012, 0.8304, 0.0141], ["N", 0.0018, 0.3345, 0.0143], ["Ga", 0.1669, 0.6656, 0.0554], ["Ga", 0.3336, 0.9993, 0.0558], ["Ga", 0.1659, 0.1659, 0.0561], ["Ga", 0.3337, 0.5009, 0.0561], ["Ga", 0.5008, 0.8332, 0.0558], ["Ga", 0.4994, 0.3333, 0.056], ["Ga", 0.6657, 0.6667, 0.056], ["Ga", 0.8336, 0.9997, 0.056], ["Ga", 0.6667, 0.1666, 0.056], ["Ga", 0.8341, 0.4986, 0.0563], ["Ga", 0.0011, 0.8338, 0.0563], ["Ga", 0.0003, 0.3343, 0.0561], ["N", 0.0, 0.5, 0.07], ["N", 0.1667, 0.8333, 0.07], ["N", 0.0, 0.0, 0.07], ["N", 0.1667, 0.3333, 0.07], ["N", 0.3333, 0.6667, 0.07], ["N", 0.3333, 0.1667, 0.07], ["N", 0.5, 0.5, 0.07], ["N", 0.6667, 0.8333, 0.07], ["N", 0.5, 0.0, 0.07], ["N", 0.6667, 0.3333, 0.07], ["N", 0.8333, 0.6667, 0.07], ["N", 0.8333, 0.1667, 0.07], ["Ga", 0.0, 0.5, 0.1124], ["Ga", 0.1667, 0.8333, 0.1124], ["Ga", 0.0, 0.0, 0.1124], ["Ga", 0.1667, 0.3333, 0.1124], ["Ga", 0.3333, 0.6667, 0.1124], ["Ga", 0.3333, 0.1667, 0.1124], ["Ga", 0.5, 0.5, 0.1124], ["Ga", 0.6667, 0.8333, 0.1124], ["Ga", 0.5, 0.0, 0.1124], ["Ga", 0.6667, 0.3333, 0.1124], ["Ga", 0.8333, 0.6667, 0.1124], ["Ga", 0.8333, 0.1667, 0.1124], ["N", 0.1667, 0.6667, 0.1262], ["N", 0.3333, 1.0, 0.1262], ["N", 0.1667, 0.1667, 0.1262], ["N", 0.3333, 0.5, 0.1262], ["N", 0.5, 0.8333, 0.1262], ["N", 0.5, 0.3333, 0.1262], ["N", 0.6667, 0.6667, 0.1262], ["N", 0.8333, 1.0, 0.1262], ["N", 0.6667, 0.1667, 0.1262], ["N", 0.8333, 0.5, 0.1262], ["N", 0.0, 0.8333, 0.1262], ["N", 1.0, 0.3333, 0.1262], ["Ga", 0.1667, 0.6667, 0.1686], ["Ga", 0.3333, 1.0, 0.1686], ["Ga", 0.1667, 0.1667, 0.1686], ["Ga", 0.3333, 0.5, 0.1686], ["Ga", 0.5, 0.8333, 0.1686], ["Ga", 0.5, 0.3333, 0.1686], ["Ga", 0.6667, 0.6667, 0.1686], ["Ga", 0.8333, 1.0, 0.1686], ["Ga", 0.6667, 0.1667, 0.1686], ["Ga", 0.8333, 0.5, 0.1686], ["Ga", 0.0, 0.8333, 0.1686], ["Ga", 1.0, 0.3333, 0.1686], ["N", 0.0, 0.5, 0.1824], ["N", 0.1667, 0.8333, 0.1824], ["N", 0.0, 0.0, 0.1824], ["N", 0.1667, 0.3333, 0.1824], ["N", 0.3333, 0.6667, 0.1824], ["N", 0.3333, 0.1667, 0.1824], ["N", 0.5, 0.5, 0.1824], ["N", 0.6667, 0.8333, 0.1824], ["N", 0.5, 0.0, 0.1824], ["N", 0.6667, 0.3333, 0.1824], ["N", 0.8333, 0.6667, 0.1824], ["N", 0.8333, 0.1667, 0.1824], ["Ga", 0.0, 0.5, 0.2248], ["Ga", 0.1667, 0.8333, 0.2248], ["Ga", 0.0, 0.0, 0.2248], ["Ga", 0.1667, 0.3333, 0.2248], ["Ga", 0.3333, 0.6667, 0.2248], ["Ga", 0.3333, 0.1667, 0.2248], ["Ga", 0.5, 0.5, 0.2248], ["Ga", 0.6667, 0.8333, 0.2248], ["Ga", 0.5, 0.0, 0.2248], ["Ga", 0.6667, 0.3333, 0.2248], ["Ga", 0.8333, 0.6667, 0.2248], ["Ga", 0.8333, 0.1667, 0.2248], ["N", 0.1667, 0.6667, 0.2386], ["N", 0.3333, 1.0, 0.2386], ["N", 0.1667, 0.1667, 0.2386], ["N", 0.3333, 0.5, 0.2386], ["N", 0.5, 0.8333, 0.2386], ["N", 0.5, 0.3333, 0.2386], ["N", 0.6667, 0.6667, 0.2386], ["N", 0.8333, 1.0, 0.2386], ["N", 0.6667, 0.1667, 0.2386], ["N", 0.8333, 0.5, 0.2386], ["N", 0.0, 0.8333, 0.2386], ["N", 1.0, 0.3333, 0.2386], ["H", 0.3333, 1.0, 0.2607], ["H", 0.1667, 0.1667, 0.2607], ["H", 0.3333, 0.5, 0.2607], ["H", 0.5, 0.8333, 0.2607], ["H", 0.6667, 0.6667, 0.2607], ["H", 0.6667, 0.1667, 0.2607], ["H", 0.8333, 0.5, 0.2607], ["H", 0.0, 0.8333, 0.2607], ["H", 1.0, 0.3333, 0.2607], ["N", 0.1723, 0.8306, 0.6508], ["Zr", 0.7311, 0.0102, 0.7647], ["N", 0.213, 0.2555, 0.8696], ["O", 0.8295, 0.7685, 0.9107], ["O", 0.9973, 0.3449, 0.6978], ["O", 0.2966, 0.2894, 0.7633], ["N", 0.0962, 0.6948, 0.8972], ["O", 0.8102, 0.4939, 0.6951], ["O", 0.6504, 0.1674, 0.6949], ["O", 0.9732, 0.5219, 0.6444], ["N", 0.1523, 0.1569, 0.6998], ["O", 0.0252, 0.2645, 0.7953], ["O", 0.3566, 0.5802, 0.7762], ["Al", 0.48, 0.3239, 0.9466], ["Zr", 0.5474, 0.0908, 0.8375], ["Zr", 0.1791, 0.1246, 0.9225], ["O", 0.5989, 0.741, 0.8256], ["Zr", 0.8446, 0.8387, 0.7213], ["Zr", 0.4004, 0.2704, 0.868], ["O", 0.0089, 0.4806, 0.7439], ["O", 0.5517, 0.6907, 0.8861], ["Zr", 0.5254, 0.8635, 0.9349], ["O", 0.4064, 0.2868, 0.9119], ["O", 0.5437, 0.0185, 0.6465], ["Zr", 0.1692, 0.0063, 0.6727], ["Zr", 0.7169, 0.7203, 0.7863], ["Al", 0.4868, 0.3271, 0.661], ["O", 0.6494, 0.3572, 0.9596], ["O", 0.5109, 0.5, 0.6468], ["N", 0.7062, 0.8459, 0.9578], ["O", 0.4153, 0.8536, 0.6955], ["Al", 0.7182, 0.8185, 0.8932], ["Al", 0.8153, 0.3913, 0.8796], ["Zr", 0.3335, 0.2131, 0.7254], ["N", 0.3091, 0.5636, 0.8424], ["Al", 0.2708, 0.758, 0.671], ["O", 0.0868, 0.6231, 0.805], ["N", 0.4772, 0.3679, 0.6986], ["Zr", 0.9704, 0.4091, 0.7859], ["O", 0.173, 0.3412, 0.6494], ["Al", 0.7325, 0.9132, 0.8331], ["N", 0.7887, 0.3806, 0.8001], ["Zr", 0.1724, 0.4163, 0.8713], ["O", 0.8394, 0.6677, 0.8128], ["Al", 0.8375, 0.7931, 0.9481], ["O", 0.1691, 0.8125, 0.9605], ["O", 0.529, 0.9989, 0.9608], ["Zr", 0.9385, 0.7025, 0.8822], ["Al", 0.8461, 0.0298, 0.9424], ["O", 0.1634, 0.9749, 0.9003], ["Zr", 0.0293, 0.0739, 0.7857], ["O", 0.4042, 0.085, 0.8695], ["Zr", 0.0043, 0.1724, 0.6781], ["Zr", 0.2994, 0.6941, 0.8096], ["O", 0.2948, 0.5492, 0.712], ["Zr", 0.8186, 0.3377, 0.7186], ["O", 0.6569, 0.2924, 0.8598], ["O", 0.3273, 0.1739, 0.9604], ["O", 0.0247, 0.0401, 0.6471], ["N", 0.3396, 0.8131, 0.7695], ["Al", 0.4659, 0.0275, 0.7169], ["O", 0.1291, 0.6519, 0.6953], ["O", 0.8159, 0.6678, 0.6447], ["O", 0.8316, 0.6451, 0.9626], ["Zr", 0.1872, 0.6856, 0.9343], ["Al", 0.1185, 0.5099, 0.7142], ["N", 0.7178, 0.9761, 0.9097], ["Al", 0.3278, 0.5019, 0.9452], ["O", 0.3374, 0.1842, 0.6458], ["O", 0.6139, 0.0571, 0.7929], ["N", 0.6476, 0.8127, 0.6487], ["O", 0.8208, 0.0032, 0.6949], ["O", 0.8647, 0.1759, 0.9616], ["Al", 0.4913, 0.6125, 0.8521], ["N", 0.3646, 0.6761, 0.9577], ["O", 0.848, 0.7337, 0.7544], ["Zr", 0.6164, 0.2351, 0.7747], ["O", 0.6799, 0.387, 0.74], ["Al", 0.6745, 0.6725, 0.6615], ["N", 0.1197, 0.9389, 0.792], ["N", 0.3256, 0.6482, 0.6504], ["N", 0.3576, 0.8862, 0.8303], ["O", 0.9975, 0.8416, 0.6942], ["Zr", 0.019, 0.3379, 0.9322], ["Al", 0.6707, 0.1915, 0.6571], ["Zr", 0.9666, 0.6542, 0.6712], ["O", 0.8299, 0.9077, 0.8632], ["O", 0.073, 0.8135, 0.8491], ["N", 0.6363, 0.7963, 0.7548], ["O", 0.3378, 0.0524, 0.6973], ["Al", 0.0276, 0.7604, 0.8122], ["O", 0.1793, 0.351, 0.9616], ["Al", 0.6583, 0.4919, 0.7123], ["O", 0.5271, 0.4673, 0.8507], ["Zr", 0.324, 0.9839, 0.7869], ["O", 0.6308, 0.3169, 0.6449], ["N", 0.4274, 0.1091, 0.7493], ["Zr", 0.2595, 0.8777, 0.874], ["Zr", 0.8677, 0.1071, 0.8812], ["O", 0.4675, 0.4724, 0.9586], ["O", 0.8021, 0.4884, 0.9088], ["N", 0.2145, 0.4814, 0.9135], ["Zr", 0.6969, 0.456, 0.8263], ["O", 0.5806, 0.9694, 0.7318], ["N", 0.4855, 0.1983, 0.8102], ["Zr", 0.6281, 0.9337, 0.6775], ["O", 0.5682, 0.5055, 0.7903], ["O", 0.7126, 0.0516, 0.8474], ["Al", 0.8214, 0.4922, 0.9459], ["O", 0.8614, 0.5345, 0.8555], ["Zr", 0.4341, 0.7478, 0.7427], ["Al", 0.3961, 0.4483, 0.7801], ["O", 0.7969, 0.2268, 0.7543], ["N", 0.9858, 0.4905, 0.9555], ["O", 0.9849, 0.9659, 0.9586], ["N", 0.0004, 0.141, 0.9171], ["N", 0.8296, 0.9493, 0.7997], ["O", 0.9295, 0.0369, 0.7483], ["N", 0.6831, 0.6647, 0.7003], ["Zr", 0.3322, 0.4966, 0.6716], ["O", 0.3673, 0.8383, 0.9076], ["O", 0.8183, 0.174, 0.6483], ["N", 0.9389, 0.3238, 0.8858]]}, "definitions": "The barrier for holes is the channel's valence edge less the insulator's, and that for electrons is the insulator's conduction edge less the channel's. By our own rule, the glass's valence edge passes over one filled level for every 20 anions, which in oxides usually puts it 0.2 to 0.7 eV under the highest, and with nitrogen can put it further. Its conduction edge passes over up to as many empty levels that are spread over fewer than ten atoms.", "run_times": ["r²SCAN and HSE06 on the channel's crystal (4 atoms): 11 s on 16 vCPUs (Intel Xeon).", "melt, quench and vibrations of the glass with PET-MAD, 6 runs (110 atoms): 2,442 to 2,514 s each on 4 vCPUs (AMD EPYC).", "r²SCAN relaxation of the glass in the DFT code, 6 runs (110 atoms): 165 to 437 s each on 16 vCPUs (AMD EPYC).", "levels of the glass in the DFT code, once with HSE06 and twice with dielectric-dependent PBE0, 6 runs (110 atoms): 210 to 384 s each on 16 vCPUs (AMD EPYC, Intel Xeon).", "melt and quench of the insulator on the channel with PET-MAD, 10 runs (291 atoms): 692 to 2,044 s each on 16 vCPUs (AMD EPYC, Intel Xeon).", "r²SCAN relaxation of the stack in the DFT code, 10 runs (381 atoms): 351 to 694 s each on 16 vCPUs (AMD EPYC, Intel Xeon)."]}